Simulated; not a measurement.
{"conductor": "Rh (fcc)", "boundary": "Σ5 (310)[001] symmetric tilt boundary", "disorientation_deg": 36.9, "guest": "W", "series": ["The resistance that guests add to the Σ5 (310)[001] symmetric tilt boundary of Rh (fcc)", "The resistance that W adds to conductors' grain boundaries"], "method": "Landauer transmission at zero bias between two semi-infinite perfect crystals, from plane-wave PAW DFT in our DFT code, in r²SCAN, PBEsol and LAK (the meta-GGA of Lebeda, Aschebrock and Kümmel), all on one structure. The junction's potential comes from a slab of 80 atoms, with about 15 Å or more of each crystal, k-points that span 38 Å or more, a Gaussian smearing of 0.1 eV and no search for lower electronic states. Each crystal's potential comes from a bulk run of its own. The plane waves fade out smoothly around 450 eV in r²SCAN, 360 eV in PBEsol and 570 eV in LAK. The conductance per area, G, is averaged over the electrons' energies at 300 K, with the atoms at rest, and is summed over 638 inequivalent k-points in r²SCAN, which the program refined. With G₁ and G₂ the perfect crystals' ballistic conductances, the specific resistance is 1/G − (1/G₁ + 1/G₂)/2, a formula that takes the arriving electrons' directions to be randomised. 1 fΩ m² is 10⁻¹⁵ Ω m². Those sizes and methods are of the cell with 4.38 guests per nm². The clean boundary has the same cutoffs, in its own repeat.", "structure_found_by": "The clean boundary is flat, ordered and at 0 K. 3,467 trials on interatomic potentials, ranked by the learned potential PET-MAD, proposed its forms. r²SCAN relaxed the best in a periodic bicrystal, whose boundaries are about 12 Å apart, and this is the lowest that ended soundly, or the simplest that ties with it. It was then set between two perfect crystals at r²SCAN's lattice, which were held at the offset of that bicrystal's grains, and r²SCAN relaxed the 18 Å between them again, in a slab with about 7 Å or more of each. At 1.09 guests per nm², a learned potential proposed the guest's sites, r²SCAN relaxed 6 of them, and the lowest sound one was taken. Each denser cell starts from that site in a smaller repeat, with no new search, so it needn't be the lowest form at its coverage, and whether it would form wasn't calculated. Every cell was relaxed as a bicrystal with guests at one of its two boundaries, whose grains could part and slide, and then between perfect crystals as the clean one was. The guests are an ordered array, and not a random one. The dilute guest had no moment over 0.1 μB, so no cell has spin.", "tests": "On 15 ordered grain boundaries in 11 conductors, 25 Å of each crystal in the slab changed the resistance by at most 0.5%. Relaxing a region about 10 Å thicker around each of those boundaries changed its resistance by at most 2%. As a second code, SIESTA with TBtrans repeated 200 of our smaller ordered boundaries in PBEsol, on the same structures and by the same formula. Of those, 95 had a guest, and 183 were drawn at random. It gave no result on 2 more. Our DFT code's whole resistance differed from SIESTA's by a median 1.3%, and by at most 20%. In seven null tests, in which the guest was the host's own atom in a shaken supercell, the resistance came within 1.5% of the clean boundary's, and our margin for a real change is twice that. Without the refined run, what the guests add in the main method moved by a median 0.2% of the clean boundary's resistance, and by at most 3%, in 51 cells of 19 cases. A null test at copper's coherent twin was then 3.6% off, so without that run the margin is 7% at a boundary that reflects under a tenth.", "lab_check": "We found no usable measurement of what a known amount of an impurity adds to a boundary's resistance. On elemental metals' clean boundaries this method missed its lab check, as in earlier studies, since real polycrystals resisted up to several times as much.", "the_dilute_site": {"about": "In r²SCAN, PBEsol and RPBE, on r²SCAN's structures, scaled to each method's lattice, at a fixed length and at 0 K. A negative energy favours the boundary over the guest's lowest site in the bulk. In 20 tests, twice the area moved such an energy by about 0.04 eV on average (3 to 6% of the mean size), and by 0.2 eV at most. The lab check above isn't of these energies.", "sort": "in place of Rh", "distance_from_the_boundary's_plane_A": 3.41, "segregation_energy_eV": {"r²SCAN": -0.23, "PBEsol": -0.22, "RPBE": -0.2}}, "by_coverage": [{"guests_per_nm2": 1.09, "guests'_spacing_along_their_rows_and_between_those_A": [9.7, 9.5], "doubts": ["Some of these results are doubtful; see the notes after them."], "results": {"r²SCAN": {"specific_resistance_fOhm_m2": 0.555, "conductance_per_fOhm_m2": 1.023, "perfect_crystal's_ballistic_conductance_per_fOhm_m2": 2.36, "percent_of_channels_reflected": 56.7, "program's_estimate_of_the_k_sum's_error_in_the_conductance_percent": 0.9}, "PBEsol": {"specific_resistance_fOhm_m2": 0.572, "conductance_per_fOhm_m2": 1.003, "perfect_crystal's_ballistic_conductance_per_fOhm_m2": 2.35, "percent_of_channels_reflected": 57.4, "program's_estimate_of_the_k_sum's_error_in_the_conductance_percent": 0.9}, "LAK": {"specific_resistance_fOhm_m2": 0.536, "conductance_per_fOhm_m2": 1.046, "perfect_crystal's_ballistic_conductance_per_fOhm_m2": 2.38, "percent_of_channels_reflected": 56.1, "program's_estimate_of_the_k_sum's_error_in_the_conductance_percent": 0.9}}, "clean_boundary's_specific_resistance_fOhm_m2": {"r²SCAN": 0.525, "PBEsol": 0.543, "LAK": 0.502}, "added_resistance_fOhm_m2": {"r²SCAN": 0.03, "PBEsol": 0.029, "LAK": 0.034}, "added_as_percent_of_the_clean": {"r²SCAN": 6, "PBEsol": 5, "LAK": 7}, "agreement": "All 3 methods with a value have it raise the resistance, by 5% to 7%.", "in_r²SCAN": {"guest's_neighbours_within_1.25_times_its_shortest_bonds_A": {"Rh": [2.61, 2.61, 2.65, 2.66, 2.66, 2.68, 2.68, 2.68, 2.71, 2.71, 2.71, 2.72]}, "widening_over_the_clean_boundary_A": 0.01, "grains'_slide_from_the_start_A": 0.02, "largest_change_in_a_distance_under_3.5_A_from_the_start_A": 0.02, "guest's_Bader_charge_e": 1.21}, "notes_on_the_results": {"doubts": ["In r²SCAN and PBEsol and LAK this cell or the clean one lacks the second, refined self-consistent run, so their difference is less sure.", "In the transmission's longer slab r²SCAN leaves a force of 0.11 eV/Å on a relaxed atom."]}}, {"guests_per_nm2": 4.38, "guests'_spacing_along_their_rows_and_between_those_A": [3.8, 6.0], "doubts": ["Some of these results are doubtful; see the notes after them."], "results": {"r²SCAN": {"specific_resistance_fOhm_m2": 0.666, "conductance_per_fOhm_m2": 0.9187, "perfect_crystal's_ballistic_conductance_per_fOhm_m2": 2.37, "percent_of_channels_reflected": 61.2, "program's_estimate_of_the_k_sum's_error_in_the_conductance_percent": 0.8}, "PBEsol": {"specific_resistance_fOhm_m2": 0.681, "conductance_per_fOhm_m2": 0.9039, "perfect_crystal's_ballistic_conductance_per_fOhm_m2": 2.35, "percent_of_channels_reflected": 61.5, "program's_estimate_of_the_k_sum's_error_in_the_conductance_percent": 0.8}, "LAK": {"specific_resistance_fOhm_m2": 0.647, "conductance_per_fOhm_m2": 0.9375, "perfect_crystal's_ballistic_conductance_per_fOhm_m2": 2.38, "percent_of_channels_reflected": 60.6, "program's_estimate_of_the_k_sum's_error_in_the_conductance_percent": 0.8}}, "clean_boundary's_specific_resistance_fOhm_m2": {"r²SCAN": 0.525, "PBEsol": 0.543, "LAK": 0.502}, "added_resistance_fOhm_m2": {"r²SCAN": 0.141, "PBEsol": 0.137, "LAK": 0.145}, "added_as_percent_of_the_clean": {"r²SCAN": 27, "PBEsol": 25, "LAK": 29}, "agreement": "All 3 methods with a value have it raise the resistance, by 25% to 29%.", "in_r²SCAN": {"guest's_neighbours_within_1.25_times_its_shortest_bonds_A": {"Rh": [2.62, 2.62, 2.65, 2.66, 2.66, 2.68, 2.68, 2.69, 2.69, 2.7, 2.7, 2.71]}, "widening_over_the_clean_boundary_A": 0.04, "grains'_slide_from_the_start_A": 0.09, "largest_change_in_a_distance_under_3.5_A_from_the_start_A": 0.13, "guest's_Bader_charge_e": 1.21}, "notes_on_the_results": {"doubts": ["In r²SCAN and PBEsol and LAK this cell or the clean one lacks the second, refined self-consistent run, so their difference is less sure.", "In the transmission's longer slab r²SCAN leaves a force of 0.12 eV/Å on a relaxed atom."]}}], "the_boundary": {"about": "In r²SCAN, for the clean boundary in the periodic bicrystal. A bond joins atoms within 3.24 Å. An atom is disturbed if its neighbours lie, as a root mean square, over a tenth of the shortest bond from their places in either grain.", "lattice_constants_A": [3.801, 3.801, 3.801], "energy_J_m2": 1.458, "excess_volume_A3_per_A2": 0.35, "repeat's_area_A2": 22.8, "the_boundary's_plane_is": "a glide plane", "disturbed_atoms_per_nm2": 35.0, "net_bonds_missing_per_nm2": 26.3, "shortest_distances_A": {"bicrystal": {"Rh–Rh": 2.45}, "bulk": {"Rh–Rh": 2.69}}}, "structure_at_4.38_guests_per_nm2": {"guest's_place_among_the_atoms_between_counted_from_0": 9, "repeat_in_the_plane_A": [[3.8006, 0.0, 0.0], [0.0, 6.0093, 0.0]], "lower_crystal": {"fills_the_heights_below_A": 2.593, "vectors_A": [[-3.8006, 0.0, 0.0], [0.0, -6.0093, 0.0], [1.9003, -1.8028, 0.6009]], "atoms_A": [["Rh", -0.001, 4.529, 5.898]]}, "atoms_between_A": [["Rh", 1.899, 1.521, 2.908], ["Rh", -0.001, 5.73, 3.485], ["Rh", 1.899, 3.922, 4.104], ["Rh", -0.001, 2.099, 4.671], ["Rh", 1.899, 0.31, 5.305], ["Rh", -0.001, 4.485, 5.914], ["Rh", 1.899, 2.716, 6.537], ["Rh", -0.001, 0.956, 7.115], ["Rh", 1.899, 5.108, 7.688], ["W", -0.001, 3.325, 8.362], ["Rh", 1.899, 1.547, 8.929], ["Rh", -0.001, 5.7, 9.541], ["Rh", 1.899, 3.938, 10.053], ["Rh", -0.001, 2.175, 10.785], ["Rh", 1.899, 0.252, 11.225], ["Rh", 1.899, 3.156, 12.414], ["Rh", -0.001, 5.062, 12.78], ["Rh", 1.899, 0.838, 13.589], ["Rh", -0.001, 2.646, 14.089], ["Rh", 1.899, 4.447, 14.663], ["Rh", -0.001, 0.249, 15.298], ["Rh", 1.899, 2.055, 15.925], ["Rh", -0.001, 3.848, 16.499], ["Rh", 1.899, 5.649, 17.085], ["Rh", -0.001, 1.438, 17.705], ["Rh", 1.899, 3.254, 18.306], ["Rh", -0.001, 5.046, 18.9], ["Rh", 1.899, 0.845, 19.501], ["Rh", -0.001, 2.646, 20.103], ["Rh", 1.899, 4.45, 20.698]], "upper_crystal": {"fills_the_heights_above_A": 21.003, "vectors_A": [[3.8006, 0.0, 0.0], [0.0, 6.0093, 0.0], [-1.9003, 1.8028, 0.6009]], "atoms_A": [["Rh", -0.001, 1.447, 17.698]]}}, "run_times": ["r²SCAN relaxation between two leads, in our DFT code (54 atoms): 8 s on one H200.", "r²SCAN relaxation of a bicrystal and its third vector, in our DFT code, 2 runs (152 atoms): 262 to 629 s each on 32 vCPUs (Intel Xeon).", "r²SCAN relaxation between two leads, in our DFT code, 2 runs (54 to 216 atoms): 54 to 892 s each on 32 vCPUs (AMD EPYC, AMD EPYC 9755).", "r²SCAN transmission in our DFT code, 2 runs (80 to 320 atoms): 40 to 421 s each on one H100.", "PBEsol transmission in our DFT code (320 atoms): 342 s on one H100.", "LAK transmission in our DFT code, 2 runs (80 to 320 atoms): 40 to 371 s each on one H100.", "PBEsol transmission in our DFT code, 2 runs (80 atoms): 312 to 1,065 s each on 32 vCPUs (AMD EPYC, Intel Xeon).", "r²SCAN relaxation of a bicrystal and its third vector, in our DFT code, 2 runs (38 atoms): 18 to 107 s each on 16 vCPUs (AMD EPYC, AMD EPYC 9755).", "r²SCAN transmission in our DFT code (80 atoms): 578 s on 32 vCPUs (AMD EPYC).", "LAK transmission in our DFT code (80 atoms): 1,144 s on 32 vCPUs (AMD EPYC 9755)."]}